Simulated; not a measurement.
{"formula": "TlPbInBr6", "space_group": "P-31c", "property": "effective masses", "method": {"name": "r²SCAN+rVV10 without spin–orbit coupling or phonons, as the bare bands' conductivity masses, averaged over each edge's carriers at 300 K", "program": "The DFT code and BoltzTraP2 26.3.1", "known_error": "In our tests against HSE06 with spin–orbit coupling, r²SCAN's mean masses were 8% off for the electrons of 12 semiconductors and 13% off for the holes of nine, which were mostly too light."}, "notes": ["A carrier's mass is the harmonic mean over directions.", "The distance to the next band is the least at one k-point, among the states within 0.1 eV of the edge.", "Spin–orbit coupling on its heavy atoms can change the masses markedly.", "The remaining notes are on the crystal's structure and ground state.", "Without spin–orbit coupling, the gap in r²SCAN+rVV10 of a halide of Tl or Pb is typically about 10% too narrow."], "structure": {"cell": {"a": 7.454, "c": 13.382}, "sites": [["Tl", "2b", 0, 0, 0], ["Pb", "2c", "1/3", "2/3", 0.25], ["In", "2d", "2/3", "1/3", 0.25], ["Br", "12i", 0.034, 0.3841, 0.6307]], "relaxed_in": "r²SCAN+rVV10", "starting_structure": "a calculated one from the Alexandria database"}, "values": {"electron_mass_mₑ": 1.6, "electron_masses_by_direction_mₑ": {"in the ab plane": 1.6, "along c": 1.6}, "electron_density_of_states_mass_mₑ": 3.1, "effective_density_of_conduction_states_at_300_K_per_cm3": 1.4e+20, "conduction_bottom_at": "M", "distance_to_the_next_conduction_band_eV": 0.0, "hole_mass_mₑ": 1.2, "hole_masses_by_direction_mₑ": {"in the ab plane": 1.2, "along c": 1.3}, "hole_density_of_states_mass_mₑ": 1.2, "effective_density_of_valence_states_at_300_K_per_cm3": 3.2e+19, "valence_top_at": "Γ", "distance_to_the_next_valence_band_eV": 0.19}, "ground_state": {"method": "r²SCAN+rVV10", "program": "dft", "energy_above_hull_meV_per_atom": 47, "magnetic_order": "none"}, "run_times": {"this_property": ["r²SCAN+rVV10 single point with band energies, 6 runs (18 atoms, 18 k-points): from 8 s (bands at 17 k-points) to 46 s (bands at 320 k-points) on 16 vCPUs (Intel Xeon), summing to 2.9 min.", "BoltzTraP2, band interpolation and Boltzmann transport (18 atoms, 5 bands, 429 irreducible k-points): 7 s on 4 vCPUs (Intel Xeon).", "Together these used 47 vCPU-minutes."]}}